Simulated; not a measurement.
{"material": "amorphous Zr₀.₆Al₀.₄O₁.₈ on Si", "family": "amorphous insulators on silicon, germanium and other cubic channels", "design": {"channel": "Si", "host": "Zr", "guest": "Al", "share": 0.4, "nitrogen": 0}, "what": "one cell of amorphous Zr₀.₆Al₀.₄O₁.₈", "formula": "Al16Zr24O72", "method": "Quenched from the melt with the learned potential PET-MAD, which also gave the vibrations, and relaxed with its cell in r²SCAN (our DFT code). The gap with vibrations is from one snapshot, so its difference from the gap at rest is noisy. A gap is at Γ. It passes over one filled level for every 20 anions, and up to as many empty ones that are spread over fewer than ten atoms. The optical permittivity is from r²SCAN in VASP.", "check_against_measurements": {"summary": "This method failed its check, against internal photoemission from one group on 12 channels and photoemission from seven groups on silicon. Between channels, a change in the insulator's conduction edge over the channel's valence edge was 0.68 eV off (root mean square), where 0.5 was allowed and predicting no change gives 0.70. A change of insulator was 0.69 eV off for electrons, against 0.64, and 0.87 for holes, against 0.92. Without silica, both were about twice as far off as predicting no change. Against internal photoemission, the conduction edges of insulators other than silica lay 0.5 eV too low on silicon, on average, and 0.5 eV too high on germanium. Barriers for holes were 0.7 eV too high on average, and Al₂O₃'s and HfO₂'s on silicon 0.9 to 2.3 eV too high. Nine of the alloy channels weren't compared, SiGe among them. The channel's gap, which the barrier for electrons subtracts, is unchecked, as are the density, the permittivity and the bonds.", "properties": {}}, "caveats": ["By our own rule, a cell is partly crystallised if its cations' strongest Bragg peak is over half a perfect crystal's. Glassy ones have 0.15 to 0.4 of it, and some lie between.", "The hybrid's gaps of these glasses can miss those of real films by about 2 eV either way. Silica's is 9.9 eV against a measured 8.9 (Afanas'ev and Stesmans, 2000)."], "quench_ps": 13.8, "partly_crystallised": false, "density_g_cm3": 4.585, "optical_permittivity_zz": 3.843, "gap_ev": {"r2scan": 4.338, "hse06": 5.451, "dielectric_dependent_pbe0": 6.32, "dielectric_dependent_pbe0_with_vibrations": 5.887}, "cations": {"Al": {"anions_around": 4.438, "median_bond_angstrom": 1.79}, "Zr": {"anions_around": 6.667, "median_bond_angstrom": 2.149}}, "largest_force_left_ev_angstrom": 0.059, "structure_from_learned_potential": {"lattice_angstrom": [[11.11, 0.0, 0.0], [0.0, 11.11, 0.0], [0.0, 0.0, 11.11]], "sites_fractional": [["O", 0.1348, 0.3878, 0.5435], ["O", 0.4427, 0.7026, 0.291], ["O", 0.8374, 0.6494, 0.1588], ["Zr", 0.6619, 0.5795, 0.7997], ["O", 0.5068, 0.912, 0.9046], ["Zr", 0.2662, 0.2719, 0.4739], ["Zr", 0.9201, 0.7031, 0.7345], ["O", 0.2084, 0.9297, 0.013], ["Zr", 0.6212, 0.8832, 0.744], ["O", 0.3019, 0.8846, 0.2189], ["O", 0.3786, 0.0937, 0.1231], ["O", 0.1558, 0.1207, 0.174], ["O", 0.4726, 0.3026, 0.1154], ["O", 0.704, 0.8087, 0.3242], ["O", 0.9196, 0.2103, 0.2331], ["Zr", 0.4799, 0.3689, 0.2939], ["Al", 0.7593, 0.515, 0.196], ["Zr", 0.5504, 0.0953, 0.4563], ["O", 0.2047, 0.0107, 0.3794], ["Zr", 0.1592, 0.537, 0.1413], ["O", 0.5151, 0.5096, 0.6888], ["Al", 0.7514, 0.7466, 0.4624], ["Al", 0.0943, 0.0279, 0.0584], ["Zr", 0.5474, 0.8442, 0.2524], ["O", 0.0656, 0.5308, 0.3158], ["O", 0.561, 0.1858, 0.3035], ["O", 0.4638, 0.958, 0.3779], ["O", 0.249, 0.3586, 0.7565], ["Al", 0.9322, 0.6538, 0.0249], ["O", 0.6035, 0.0964, 0.7074], ["O", 0.0253, 0.942, 0.1796], ["O", 0.8155, 0.4091, 0.0934], ["Al", 0.2005, 0.8074, 0.1161], ["O", 0.1288, 0.3589, 0.1819], ["O", 0.7306, 0.0952, 0.5079], ["O", 0.3776, 0.6959, 0.524], ["Zr", 0.1369, 0.9678, 0.6707], ["O", 0.743, 0.7438, 0.7653], ["Al", 0.6328, 0.8972, 0.0157], ["O", 0.7642, 0.8641, 0.5696], ["O", 0.003, 0.3541, 0.7475], ["Al", 0.0406, 0.6474, 0.4247], ["O", 0.9448, 0.7749, 0.9162], ["O", 0.82, 0.4598, 0.3336], ["O", 0.3689, 0.4227, 0.4507], ["Zr", 0.7546, 0.4449, 0.5171], ["Zr", 0.3676, 0.0229, 0.9365], ["Al", 0.836, 0.2533, 0.1045], ["Al", 0.22, 0.2066, 0.7928], ["O", 0.862, 0.155, 0.7222], ["O", 0.5136, 0.1451, 0.9578], ["O", 0.0011, 0.8596, 0.6923], ["Zr", 0.9844, 0.364, 0.3233], ["O", 0.1478, 0.7453, 0.3656], ["Zr", 0.2736, 0.276, 0.1054], ["Zr", 0.3723, 0.4703, 0.8363], ["O", 0.5209, 0.5139, 0.9491], ["O", 0.9665, 0.0267, 0.9597], ["O", 0.2608, 0.8994, 0.7915], ["O", 0.9031, 0.3314, 0.4966], ["O", 0.6806, 0.3156, 0.6093], ["O", 0.3502, 0.1144, 0.776], ["O", 0.2419, 0.8711, 0.5669], ["O", 0.485, 0.9036, 0.6293], ["Zr", 0.5881, 0.3169, 0.9599], ["Al", 0.8463, 0.9846, 0.5072], ["O", 0.8082, 0.5898, 0.9247], ["O", 0.6585, 0.6278, 0.5039], ["O", 0.7923, 0.8756, 0.0934], ["O", 0.4364, 0.1973, 0.5528], ["O", 0.2755, 0.4328, 0.9933], ["Zr", 0.4866, 0.5518, 0.5201], ["O", 0.5921, 0.4267, 0.4232], ["Al", 0.9456, 0.1461, 0.8553], ["O", 0.5849, 0.9855, 0.1402], ["Zr", 0.1266, 0.4966, 0.6892], ["O", 0.897, 0.7124, 0.4038], ["O", 0.0591, 0.721, 0.1293], ["Zr", 0.3632, 0.7837, 0.6932], ["O", 0.7206, 0.3884, 0.8563], ["O", 0.2221, 0.1785, 0.9554], ["O", 0.5231, 0.7217, 0.7731], ["O", 0.5648, 0.7589, 0.0849], ["Zr", 0.0175, 0.2345, 0.6023], ["O", 0.2847, 0.6732, 0.0829], ["O", 0.6889, 0.2057, 0.0823], ["Al", 0.7269, 0.1759, 0.6507], ["O", 0.2777, 0.5999, 0.7447], ["Zr", 0.8929, 0.8149, 0.2337], ["O", 0.0812, 0.1246, 0.7776], ["O", 0.3256, 0.2269, 0.304], ["O", 0.8015, 0.5411, 0.6753], ["O", 0.0152, 0.5714, 0.8109], ["O", 0.0402, 0.6228, 0.582], ["Zr", 0.036, 0.0668, 0.3263], ["Al", 0.5419, 0.1408, 0.13], ["Zr", 0.4586, 0.606, 0.1224], ["Al", 0.2892, 0.0506, 0.248], ["O", 0.5974, 0.5045, 0.1965], ["Al", 0.4742, 0.1882, 0.7138], ["O", 0.0894, 0.229, 0.402], ["O", 0.1971, 0.1654, 0.6088], ["O", 0.3499, 0.4784, 0.2115], ["O", 0.9187, 0.2536, 0.9651], ["O", 0.8873, 0.9576, 0.3572], ["Zr", 0.9002, 0.431, 0.8961], ["Al", 0.8674, 0.9039, 0.9567], ["O", 0.4791, 0.3167, 0.809], ["O", 0.989, 0.0547, 0.5347], ["Zr", 0.2974, 0.8222, 0.4002], ["O", 0.7304, 0.9452, 0.8907], ["O", 0.0182, 0.5162, 0.0273]]}, "structure_after_r2scan": {"lattice_angstrom": [[10.972, -0.151, -0.131], [-0.151, 11.156, 0.371], [-0.131, 0.371, 11.179]], "sites_fractional": [["O", 0.1462, 0.3776, 0.5398], ["O", 0.492, 0.6503, 0.3063], ["O", 0.8504, 0.6517, 0.1469], ["Zr", 0.6449, 0.5905, 0.7965], ["O", 0.507, 0.9102, 0.9382], ["Zr", 0.2729, 0.27, 0.4725], ["Zr", 0.9042, 0.7502, 0.7434], ["O", 0.2202, 0.9306, 0.0212], ["Zr", 0.5945, 0.8957, 0.7783], ["O", 0.3097, 0.8211, 0.2345], ["O", 0.3872, 0.0817, 0.1374], ["O", 0.1718, 0.1242, 0.1842], ["O", 0.4825, 0.2915, 0.1243], ["O", 0.6297, 0.8607, 0.4068], ["O", 0.9297, 0.1931, 0.2175], ["Zr", 0.5063, 0.3497, 0.3043], ["Al", 0.7774, 0.5189, 0.2064], ["Zr", 0.5409, 0.0448, 0.4794], ["O", 0.1946, 0.9914, 0.3715], ["Zr", 0.1599, 0.5292, 0.1112], ["O", 0.4972, 0.5376, 0.6784], ["Al", 0.7382, 0.7565, 0.4671], ["Al", 0.116, 0.0422, 0.0605], ["Zr", 0.5099, 0.8352, 0.2708], ["O", 0.0693, 0.525, 0.2846], ["O", 0.5705, 0.1731, 0.317], ["O", 0.4209, 0.972, 0.3637], ["O", 0.2348, 0.3689, 0.7575], ["Al", 0.9356, 0.659, 0.0132], ["O", 0.5984, 0.0961, 0.7286], ["O", 0.0371, 0.9491, 0.1755], ["O", 0.8573, 0.3994, 0.1529], ["Al", 0.2214, 0.7898, 0.1023], ["O", 0.1308, 0.3553, 0.169], ["O", 0.7247, 0.0619, 0.5333], ["O", 0.3642, 0.7067, 0.4994], ["Zr", 0.1651, 0.9819, 0.6876], ["O", 0.7162, 0.7645, 0.7593], ["Al", 0.6424, 0.8964, 0.0452], ["O", 0.8333, 0.8304, 0.5708], ["O", 0.9849, 0.3708, 0.7209], ["Al", 0.9752, 0.6099, 0.3828], ["O", 0.9371, 0.7977, 0.9226], ["O", 0.8493, 0.4946, 0.3512], ["O", 0.3907, 0.415, 0.4466], ["Zr", 0.7712, 0.4466, 0.5322], ["Zr", 0.3755, 0.0269, 0.951], ["Al", 0.8469, 0.258, 0.0936], ["Al", 0.2244, 0.2231, 0.8191], ["O", 0.8683, 0.1496, 0.7212], ["O", 0.513, 0.1471, 0.9629], ["O", 0.0129, 0.8958, 0.7237], ["Zr", 0.9808, 0.3591, 0.3026], ["O", 0.0742, 0.7448, 0.3583], ["Zr", 0.2827, 0.2787, 0.1172], ["Zr", 0.3663, 0.4794, 0.8203], ["O", 0.516, 0.5158, 0.9428], ["O", 0.978, 0.0488, 0.9636], ["O", 0.2934, 0.8944, 0.7893], ["O", 0.8957, 0.3122, 0.4784], ["O", 0.6922, 0.3096, 0.6213], ["O", 0.3409, 0.1246, 0.7834], ["O", 0.2125, 0.8566, 0.5772], ["O", 0.4932, 0.9107, 0.6168], ["Zr", 0.5778, 0.3198, 0.964], ["Al", 0.8531, 0.9749, 0.5012], ["O", 0.8117, 0.6086, 0.9094], ["O", 0.6655, 0.6248, 0.5181], ["O", 0.8014, 0.8876, 0.1048], ["O", 0.4445, 0.181, 0.5533], ["O", 0.2776, 0.4244, 0.9851], ["Zr", 0.4916, 0.5656, 0.4859], ["O", 0.6164, 0.4323, 0.4226], ["Al", 0.9536, 0.1674, 0.8516], ["O", 0.5909, 0.9778, 0.1637], ["Zr", 0.1062, 0.5039, 0.6593], ["O", 0.8452, 0.7141, 0.3666], ["O", 0.0765, 0.7146, 0.1085], ["Zr", 0.3559, 0.7693, 0.6779], ["O", 0.7142, 0.4033, 0.8786], ["O", 0.2184, 0.1705, 0.9716], ["O", 0.4963, 0.7316, 0.7947], ["O", 0.5716, 0.7575, 0.113], ["Zr", 0.0206, 0.2295, 0.5866], ["O", 0.3026, 0.66, 0.0671], ["O", 0.6947, 0.2133, 0.083], ["Al", 0.7272, 0.1628, 0.6545], ["O", 0.2617, 0.6058, 0.7241], ["Zr", 0.9187, 0.8158, 0.2284], ["O", 0.0894, 0.1526, 0.7715], ["O", 0.3354, 0.2229, 0.311], ["O", 0.786, 0.5342, 0.6963], ["O", 0.0086, 0.6057, 0.7687], ["O", 0.9879, 0.5663, 0.5339], ["Zr", 0.0303, 0.0706, 0.3193], ["Al", 0.5548, 0.135, 0.1518], ["Zr", 0.4767, 0.5903, 0.1249], ["Al", 0.3069, 0.0631, 0.2742], ["O", 0.6212, 0.4826, 0.1836], ["Al", 0.4738, 0.1943, 0.713], ["O", 0.096, 0.2322, 0.3897], ["O", 0.1999, 0.1434, 0.5858], ["O", 0.3673, 0.4573, 0.2044], ["O", 0.9154, 0.2779, 0.9485], ["O", 0.883, 0.9517, 0.3487], ["Zr", 0.8934, 0.455, 0.8545], ["Al", 0.8729, 0.9267, 0.9673], ["O", 0.4722, 0.3237, 0.8016], ["O", 0.9856, 0.0619, 0.5177], ["Zr", 0.2315, 0.8148, 0.4038], ["O", 0.7275, 0.9491, 0.9043], ["O", 0.0184, 0.524, 0.9928]]}, "run_times": ["r²SCAN and HSE06 on the channel's crystal in our DFT code (8 atoms): 26 s on 16 vCPUs (Intel Xeon).", "melt, quench and vibrations of the glass with PET-MAD, 6 runs (112 atoms): 2,454 to 3,212 s each on 4 vCPUs (AMD EPYC).", "r²SCAN relaxation of the glass in our DFT code, 6 runs (112 atoms): 98 to 473 s each on 16 vCPUs (AMD EPYC, Intel Xeon).", "levels of the glass in our DFT code, once with HSE06 and twice with dielectric-dependent PBE0, 6 runs (112 atoms): 279 to 484 s each on 16 vCPUs (AMD EPYC, Intel Xeon).", "melt and quench of the insulator on the channel with PET-MAD, 10 runs (216 atoms): 499 to 1,306 s each on 16 vCPUs (AMD EPYC, Intel Xeon).", "r²SCAN relaxation of the stack in our DFT code, 10 runs (216 atoms): 125 to 631 s each on 16 vCPUs (Intel Xeon)."]}